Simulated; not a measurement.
{"material": "amorphous Hf₆₀Ta₂₉Al₁₁ oxide", "nominal_atomic_percent": {"Al": 3.56, "Hf": 19.42, "O": 67.64, "Ta": 9.39}, "how_its_cells_were_made": "The learned potential PET-MAD-S 1.6 cooled 6 melts of about 100 atoms (starting temperature 4300 to 4500 K) at 96 to 99 K/ps, with its pressure corrected to DFT's, to 45% of their starting temperature, and then to 300 K in a few ps. VASP, in r²SCAN+rVV10 without spin, then relaxed each glass's atoms and volume at 0 K. Springs kept the hot anions from pairing. So fast a quench leaves more disorder than a real glass has, and the composition may really crystallise or unmix.", "cell": "Number 3 of 6. One cell's values scatter about the glass's.", "atoms_in_the_cell": {"Al": 3, "Hf": 20, "O": 67, "Ta": 9}, "structure": {"method": "A learned potential's quench, last relaxed in r²SCAN+rVV10 by our DFT code.", "cubic_cell_side_angstrom": 10.983, "positions_angstrom": {"Al": [[0.88, 3.67, 6.12], [4.38, 3.25, 2.75], [7.79, 9.95, 3.02]], "Hf": [[1.85, 1.77, 3.27], [4.53, 8.18, 10.41], [0.95, 7.11, 6.37], [8.86, 4.21, 0.93], [7.92, 7.22, 10.55], [8.83, 4.06, 4.82], [6.52, 10.64, 10.93], [2.5, 5.26, 4.27], [5.89, 5.37, 5.12], [0.99, 0.11, 6.53], [10.77, 8.93, 4.32], [8.33, 1.66, 9.04], [8.0, 7.65, 6.33], [1.43, 7.48, 9.47], [8.11, 6.7, 2.95], [0.49, 2.1, 9.19], [5.36, 8.34, 4.19], [2.53, 7.77, 2.69], [4.4, 10.9, 2.27], [10.25, 8.72, 1.37]], "O": [[6.11, 6.53, 3.39], [7.67, 5.82, 1.06], [8.09, 6.02, 4.98], [10.28, 10.64, 5.4], [10.19, 0.48, 8.11], [7.6, 0.25, 4.33], [8.94, 4.74, 2.95], [5.61, 1.22, 1.07], [1.75, 0.76, 4.89], [2.07, 5.73, 2.31], [1.01, 9.1, 2.71], [9.63, 10.13, 2.84], [7.71, 1.5, 7.21], [1.62, 0.58, 9.81], [8.42, 9.75, 6.89], [1.23, 6.95, 4.39], [3.68, 9.32, 3.26], [10.31, 4.54, 6.28], [8.3, 7.87, 8.42], [9.92, 1.76, 10.64], [4.46, 10.12, 0.3], [6.35, 1.28, 9.68], [0.04, 1.54, 2.53], [2.53, 7.68, 7.51], [9.49, 2.19, 5.2], [4.05, 1.6, 3.33], [5.53, 3.74, 1.53], [9.73, 3.24, 8.59], [4.61, 9.47, 5.71], [2.73, 9.09, 9.75], [3.71, 7.59, 1.1], [6.49, 8.65, 10.67], [10.05, 7.46, 2.99], [6.05, 7.31, 5.95], [4.97, 5.11, 7.03], [3.75, 6.95, 4.24], [1.89, 5.17, 6.23], [2.75, 3.3, 1.94], [2.74, 10.82, 7.48], [10.04, 7.7, 5.88], [1.21, 5.95, 10.71], [7.59, 3.33, 10.4], [1.3, 9.15, 5.76], [4.33, 4.34, 4.13], [3.44, 6.48, 9.47], [1.59, 3.35, 10.22], [8.26, 10.67, 9.67], [0.2, 6.27, 8.18], [9.22, 5.5, 10.07], [9.58, 8.44, 10.38], [6.04, 9.75, 2.7], [0.23, 8.94, 8.38], [2.44, 0.3, 1.63], [7.72, 8.53, 4.24], [4.68, 3.68, 9.74], [1.05, 2.3, 7.22], [8.22, 8.19, 1.48], [5.0, 9.01, 8.49], [8.09, 5.62, 7.41], [10.92, 10.58, 0.57], [8.51, 2.42, 1.78], [10.83, 4.11, 1.26], [6.11, 6.32, 9.65], [1.07, 8.41, 0.32], [1.4, 3.45, 4.41], [7.96, 10.88, 1.32], [6.94, 3.71, 5.05]], "Ta": [[9.64, 0.96, 1.44], [5.87, 2.79, 10.94], [8.62, 0.61, 5.78], [4.79, 5.35, 8.83], [1.54, 4.5, 0.8], [1.83, 10.28, 0.11], [3.67, 9.24, 7.26], [9.62, 5.12, 8.22], [9.41, 9.49, 8.61]]}}, "density": {"method": "The volume that VASP's r²SCAN+rVV10 gave after the learned potential's quench.", "known_error": "It was 4% from the measured density (root mean square) in 45 oxide glasses and dense films.", "g_per_cm3": 7.96}, "thermal_conductivity": {"method": "Calculated by the harmonic theory of Allen and Feldman, in r²SCAN+rVV10 without spin, by our plane-wave PAW DFT code. That relaxed the cell's atoms again at its volume, to 0.003 eV/Å, and found its force constants by perturbation theory, at 500 eV and Γ. They were interpolated to 4×4×4 wavevectors, with the long-ranged forces of the Born charges. A mode's diffusivity sums its couplings to the others by the heat flux, and we gave that sum's delta function a Gaussian's standard deviation of 1.1 meV, which is four spacings of the lower half of the modes. The modes have Bose–Einstein statistics, and the structure is frozen at every temperature. Anharmonicity, the long free paths of sound waves, any electrons' heat and a film's interfaces are left out.", "known_error": "It usually reads low, and it failed its check on films. For about 55 bulk oxide glasses at room temperature, it gave a median 0.8 of the measured value, and 0.65 to 1.1 for eight in ten. About a quarter of those were measured as diffusivities, which we multiplied by our own heat capacities. For 19 oxide and nitride films the median was 0.8 too, but that range was 0.5 to 1.6, and it predicted the changes between one laboratory's films no better than assuming none. In–Zn and In–Ga–Zn oxides read 0.45 to 0.75, and no oxide of Hf or Zr could be checked. Other temperatures are nearly unchecked, and the cold values can be much lower still, as Si₃N₄'s was at 100 K.", "cautions": ["Some of these results are doubtful; see the notes after them."], "at_300_k_w_per_m_k": 0.683, "along_x_y_and_z_at_300_k_w_per_m_k": [0.609, 0.694, 0.746], "by_temperature_w_per_m_k": {"100 K": 0.34, "150 K": 0.462, "200 K": 0.557, "250 K": 0.629, "300 K": 0.683, "400 K": 0.753, "500 K": 0.794, "600 K": 0.819}, "notes_on_the_results": {"cautions": ["In this cell, some interpolated modes away from Γ are imaginary, and are left out."]}}, "dielectric_response": {"method": "Perturbation theory in r²SCAN+rVV10 by our DFT code, on a shifted 2×2×2 mesh, with the ions' part from the harmonic modes at Γ. One soft mode can dominate that part in a cell.", "known_error": "These weren't themselves checked against measurements. In 356 oxide cells both constants were a median 2% above those of a method in VASP, whose static constant erred by about 25% against measured oxides. That one was 1.6 to 1.8 times too high for five of nine films with much La or Zr, and only 0.4 to 0.6 of the four highest measured constants, those of Nb₂O₅, SrTa₂O₆, LaLuO₃ and a bismuth borate.", "electronic_dielectric_constant": 3.97, "static_dielectric_constant": 15.2, "mean_born_charges_e": {"Al": 3.13, "Hf": 4.97, "O": -2.34, "Ta": 5.33}}, "run_times": ["r²SCAN+rVV10 relaxation, perturbation theory with a field and Allen–Feldman sums in our DFT code (99 atoms): 693 s on 16 vCPUs (AMD EPYC)."]}